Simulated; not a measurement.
{"formula": "Sc2GeS4", "space_group": "Pnma", "property": "Seebeck coefficient against doping and temperature", "of": {"carriers": "electrons"}, "method": {"name": "Boltzmann equation at a constant relaxation time, on r²SCAN's bands with spin–orbit coupling", "program": "The DFT code and BoltzTraP2 26.3.1", "known_error": "In our only tests with gaps over 1 eV in r²SCAN, on three oxides and TiCoSb, whose gaps reach 2.2 eV, it fell short of all 14 measured coefficients, typically by a third. Our checks add no k-points between the lines that a note describes, so a value can occasionally be off by several times what they show, above all where many bands cross near an edge, as in a supercell."}, "notes": ["Each mass is that of one parabolic band with as many electrons and the same conductivity or Seebeck coefficient.", "The values without an axis are for grains of all orientations side by side.", "While one sign of carrier conducts, the coefficient depends on how the relaxation time changes with energy, and not on its length. The second set of values has scattering in proportion to the density of states, which in doped crystals missed measurements by more, nearly always falling short, and sometimes had the wrong sign.", "Doping only moves the Fermi level in the static crystal's bands, which is crude at 10²¹ per cm³. Phonon drag and polarons are left out, and whether the crystal can be so doped or so heated isn't calculated.", "The remaining notes are on the crystal's structure and ground state.", "The gap in r²SCAN is typically 20 to 30% too narrow, by our tests."], "structure": {"cell": {"a": 11.869, "b": 3.719, "c": 13.451}, "sites": [["Sc", "4c", 0.0797, 0.25, 0.1195], ["Sc", "4c", 0.0823, 0.25, 0.5863], ["Ge", "4c", 0.3055, 0.25, 0.329], ["S", "4c", 0.0827, 0.25, 0.9255], ["S", "4c", 0.2884, 0.25, 0.6644], ["S", "4c", 0.3784, 0.25, 0.9667], ["S", "4c", 0.4631, 0.25, 0.2204]], "relaxed_in": "r²SCAN", "starting_structure": "a calculated one from the Alexandria database"}, "values": {"net_doping_per_cm3": [1e+18, 1e+19, 1e+20, 1e+21], "seebeck_coefficient_microvolt_per_K": {"300 K": [-542, -346, -171, -59], "600 K": [-655, -458, -266, -105], "900 K": [-710, -514, -319, -138]}, "seebeck_coefficient_with_scattering_by_density_of_states_microvolt_per_K": {"300 K": [-478, -281, -102, -20], "600 K": [-573, -375, -186, -47], "900 K": [-630, -437, -243, -79]}, "seebeck_coefficient_by_axis_microvolt_per_K": {"a": {"300 K": [-538, -342, -166, -49], "600 K": [-641, -443, -251, -79], "900 K": [-687, -489, -293, -103]}, "b": {"300 K": [-556, -360, -188, -78], "600 K": [-686, -488, -297, -131], "900 K": [-742, -546, -350, -165]}, "c": {"300 K": [-527, -331, -151, null], "600 K": [-615, -417, -223, null], "900 K": [-657, -462, -265, null]}}, "conductivity_over_relaxation_time_1e18_per_ohm_m_s": {"300 K": [0.033, 0.33, 3.2, 25], "600 K": [0.028, 0.28, 2.8, 22], "900 K": [0.024, 0.24, 2.3, 19]}, "conductivity_over_relaxation_time_by_axis_1e18_per_ohm_m_s": {"a": {"300 K": [0.033, 0.33, 3.1, 23], "600 K": [0.027, 0.26, 2.5, 18], "900 K": [0.02, 0.2, 2.0, 14]}, "b": {"300 K": [0.038, 0.38, 3.8, 41], "600 K": [0.039, 0.39, 3.9, 39], "900 K": [0.038, 0.38, 3.8, 36]}, "c": {"300 K": [0.029, 0.28, 2.6, null], "600 K": [0.02, 0.2, 1.8, null], "900 K": [0.013, 0.13, 1.2, null]}}, "undoped_seebeck_coefficient_microvolt_per_K": {"600 K": 58, "900 K": null}, "undoped_seebeck_coefficient_with_scattering_by_density_of_states_microvolt_per_K": {"600 K": 690, "900 K": 415}, "undoped_seebeck_coefficient_by_axis_microvolt_per_K": {"a": {"600 K": -705, "900 K": -556}, "b": {"600 K": 200, "900 K": 30}, "c": {"600 K": null, "900 K": null}}, "undoped_conductivity_over_relaxation_time_1e18_per_ohm_m_s": {"600 K": 9.8e-06, "900 K": 0.0015}, "undoped_conductivity_over_relaxation_time_by_axis_1e18_per_ohm_m_s": {"a": {"600 K": 5.7e-06, "900 K": 0.0008}, "b": {"600 K": 1.5e-05, "900 K": 0.0025}, "c": {"600 K": 8.5e-06, "900 K": 0.0011}}, "undoped_carriers_of_each_sign_per_cm3": {"600 K": 160000000000000.0, "900 K": 3e+16}, "fermi_level_above_the_conduction_band_bottom_eV": {"300 K": [-0.1, -0.04, 0.04, 0.19], "600 K": [-0.26, -0.14, -0.01, 0.17], "900 K": [-0.45, -0.27, -0.09, 0.13]}, "conductivity_mass_in_electron_masses": {"300 K": [0.85, 0.86, 0.89, 1.1], "600 K": [0.99, 1.0, 1.0, 1.3], "900 K": [1.2, 1.2, 1.2, 1.5]}, "seebeck_mass_in_electron_masses": {"300 K": [1.5, 1.5, 1.6, 2.0], "600 K": [1.8, 1.8, 1.8, 1.9], "900 K": [1.8, 1.8, 1.8, 1.8]}, "highest_power_factor_over_relaxation_time_1e10_W_per_m_K2_s": {"300 K": 11, "600 K": 28, "900 K": 39}, "doping_at_that_power_factor_per_cm3": {"300 K": 4e+20, "600 K": 5e+20, "900 K": 7e+20}, "seebeck_coefficient_at_that_power_factor_microvolt_per_K": {"300 K": -98, "600 K": -152, "900 K": -169}, "with_a_coefficient_of_at_least_100_microvolt_per_K": {"highest_power_factor_over_relaxation_time_1e10_W_per_m_K2_s": {"300 K": 11}, "doping_at_that_power_factor_per_cm3": {"300 K": 4e+20}, "seebeck_coefficient_at_that_power_factor_microvolt_per_K": {"300 K": -101}}, "gap_of_these_bands_eV": 1.37}, "ground_state": {"method": "r²SCAN", "program": "dft", "energy_above_hull_meV_per_atom": 78, "magnetic_order": "none"}, "notes_on_the_results": {"notes": ["The bands have a gap of 1.37 eV, against a gap of 1.37 eV without spin–orbit coupling.", "The sums count the calculated bands' states within 1.2 eV of the band edges, with BoltzTraP2's limit on the Fermi function's argument (fd._FD_XMAX) set to 60. For the second set, our script finds the mean squared velocity at each energy in bins of 0.005 meV, on up to eight randomly shifted k-meshes.", "BoltzTraP2 interpolated the bands from 468 k-points that symmetry leaves distinct, and misses further points near the edges by about 3 meV. The crystal's lattice planes lie up to 13.5 Å apart, so each k-point near a band edge was put on a line of 16 across the zone, at right angles to those planes. As a check, the sums were repeated with lines of half as many, and with a Fourier series that is smoother from one line to the next, each time with other random shifts. That changes the given tables of Seebeck coefficients and conductivities by 4% or less, with a coefficient's size taken as at least 86 μV/K and at most 500. Any that it changes by over 5%, or doesn't give, is null, as is an axis's coefficient wherever its conductivity is. So is any mass or power factor that rests on one, or itself changes by over 10%, or whose best doping isn't settled.", "The undoped values hang on the gap, and the coefficient above all on the assumption that electrons and holes have the same relaxation time. At 600 and 900 K they hold only for a perfect crystal, since a real one's defects can outnumber so few carriers. At 300 K so few carriers cross the gap that they aren't given.", "The highest power factor is sought among the dopings of 10¹⁷ to 10²¹ per cm³ that give the coefficient the carriers' own sign, and leave the Fermi level within 0.5 eV of the gap. At 300 K its coefficient is under 100 μV/K in size, so the carriers' own conduction of heat would leave a poor thermoelectric."]}, "run_times": {"this_property": ["r²SCAN+SOC single point with band energies, 3 runs (28 atoms, 20 k-points): from 26 s (bands at 23 k-points) to 2.5 min (bands at 87 k-points) on 16 vCPUs, summing to 3.9 min.", "r²SCAN+SOC single point with band energies, 3 runs (28 atoms, 20 k-points, bands at 124 k-points): 1.7 to 5.3 min each on 16 vCPUs (Intel Xeon), summing to 12 min.", "BoltzTraP2, band interpolation and Boltzmann transport, 3 runs (28 atoms, 24 bands): from 15 s (254 irreducible k-points) to 29 s (468 irreducible k-points) on 4 vCPUs (AMD EPYC), summing to 64 s.", "Together these used 4.4 vCPU-hours."]}}